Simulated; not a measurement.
{"formula": "Be2Te7Cl6", "space_group": "Pnnm", "property": "Bader charges", "method": {"name": "r²SCAN+rVV10, with Bader's analysis of the density", "program": "our DFT code", "known_error": "In our tests on over 100 crystals, our DFT code's and VASP's mean charges of an element differed by 0.01 e in the median, and by about 0.3 e at most, in perchlorates, where our DFT code's match a calculation with all the electrons."}, "notes": ["Sites are numbered by element in the order of the structure's list, and are given only where an element's atoms differ by 0.05 e or more.", "A Bader charge is not an oxidation state: in a salt it's usually smaller, and in an alloy it also counts how the atoms share the space.", "Our own script averages the atoms' charges, and gives any maximum of the density on a bond between two like atoms of a non-metal or metalloid to those atoms.", "The values leave out spin–orbit coupling.", "The remaining notes are on the crystal's structure and ground state.", "The gap in r²SCAN+rVV10 is typically 20 to 30% too narrow, by our tests.", "With spin–orbit coupling a gap in r²SCAN+rVV10 is usually too narrow, so it needn't be nearer the real one than the gap without."], "caution": "The crystal's structure or ground state is in some doubt; see the notes after the results.", "values": {"mean_charges_e": {"Be": 1.72, "Te": 0.22, "Cl": -0.83}, "charges_of_unlike_sites_e": {"Te1": 0.18, "Te2": 0.31, "Te3": 0.18, "Cl1": -0.87, "Cl2": -0.8}, "mean_basin_volumes_Å3": {"Be": 1.8, "Te": 35.4, "Cl": 31.0}}, "structure": {"cell": {"a": 5.427, "b": 9.772, "c": 16.58}, "sites": [["Be", "4e", 0, 0, 0.0803], ["Te", "2c", 0, 0.5, 0], ["Te", "4f", 0, 0.5, 0.2408], ["Te", "8h", 0.1689, 0.1105, 0.3699], ["Cl", "4g", 0.2437, 0.9136, 0], ["Cl", "8h", 0.143, 0.1508, 0.1453]], "relaxed_in": "r²SCAN+rVV10", "starting_structure": "a measured one from the Crystallography Open Database"}, "ground_state": {"method": "r²SCAN+rVV10", "program": "our DFT code", "energy_above_hull_meV_per_atom": 0, "magnetic_order": "none"}, "notes_on_the_results": {"notes": ["The remaining notes are on the crystal's structure and ground state.", "The ground state's band edges weren't searched for again with spin–orbit coupling, so its gap with that may be too wide."]}, "run_times": {"this_property": ["Our DFT code, r²SCAN+rVV10 single point with Bader charges (30 atoms, 48 k-points): 29 s on 16 vCPUs (AMD EPYC)."]}}